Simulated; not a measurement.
{"formula": "Sc4Ta2In3N3", "space_group": "C2/c", "property": "plasma frequency and Fermi velocity", "method": {"name": "r²SCAN", "program": "The DFT code and BoltzTraP2 26.3.1", "known_error": "In our tests on 28 metals, its plasma frequencies missed the measured ones by 13% in the median and were mostly too high, most of all in the magnets Fe and FeSn, at 1.7 and 2.6 times the measured."}, "notes": ["BoltzTraP2 interpolated the bands from 9042 irreducible k-points. The sums over the Fermi surface are at 300 K, without spin–orbit coupling. The plasma frequency is Drude's, unscreened. All electrons are taken to have one mean free path λ, which isn't calculated. Correlations that make electrons heavier are left out."], "values": {"plasma_frequency_eV": 2.89, "rms_fermi_velocity_1e5_m_per_s": 4.69, "resistivity_times_mean_free_path_1e-16_ohm_m2": 29.7, "lowest_plasma_frequency_eV": 1.21, "highest_plasma_frequency_eV": 3.5, "resistivity_times_mean_free_path_along_best_axis_1e-16_ohm_m2": 20.6, "resistivity_times_mean_free_path_along_worst_axis_1e-16_ohm_m2": 132}, "structure": {"cell": {"a": 9.705, "b": 5.63, "c": 14.668, "beta": 102.72}, "sites": [["Sc", "8f", 0.1117, 0.0777, 0.0844], ["Sc", "8f", 0.2192, 0.0864, 0.4156], ["Ta", "8f", 0.0597, 0.416, 0.9262], ["In", "4e", 0, 0.895, 0.25], ["In", "8f", 0.1565, 0.426, 0.2491], ["N", "4c", 0.25, 0.25, 0], ["N", "8f", 0.0828, 0.2507, 0.4999]], "relaxed_in": "r²SCAN", "starting_structure": "a calculated one from the Open Quantum Materials Database"}, "ground_state": {"method": "r²SCAN", "program": "dft", "energy_above_hull_meV_per_atom": 72, "magnetic_order": "none"}, "notes_on_the_results": {"notes": ["The plasma frequency is 3.50 eV along b, 3.36 at 2° from a and 1.21 at 2° from the normal to the ab plane, with a root mean square of 2.89. On their own k-mesh, these sums have 0.24 states per eV and atom at the Fermi level.", "The resistivity times λ is 20.6 × 10⁻¹⁶ Ω m² along b, 22.2 at 2° from a and 132 at 2° from the normal to the ab plane, with a harmonic mean of 29.7."]}, "run_times": {"this_property": ["r²SCAN single point with band energies, 19 runs (24 atoms, 120 k-points): from 16 s (bands at 61 k-points) to 3.6 min (bands at 1,031 k-points) on 16 vCPUs, summing to 37 min.", "BoltzTraP2, band interpolation and Boltzmann transport, 5 runs (24 atoms): from 4 s (7 bands, 164 irreducible k-points) to 75 s (7 bands, 3,094 irreducible k-points) on 4 vCPUs (Intel Xeon), summing to 1.7 min.", "BoltzTraP2, band interpolation and Boltzmann transport (24 atoms, 7 bands, 9,042 irreducible k-points): 3.6 min on 32 vCPUs (AMD EPYC).", "Together these used 12 vCPU-hours."]}}